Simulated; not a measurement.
{"formula": "C16H11Cl3O5", "space_group": "P-1", "property": "refractive index and optical absorption", "method": {"name": "r²SCAN+rVV10 by independent particles, moved to HSE06's gap, without excitons, local fields, phonons or spin–orbit coupling", "program": "dft", "known_error": "In our tests on three crystals of molecules or rare-gas atoms the refractive index was 6 to 9% too high, partly because their relaxed cells are denser than the measured ones."}, "notes": ["Local fields, which are strong in a molecule or a molecular ion, would lower the index most along its bonds, and can halve the birefringence, though they hardly changed a carbonate's.", "The onsets rest on HSE06's gap, which is too narrow in such crystals, and leave out excitons, which lower a real edge and so take back much of that error, or reverse it. In our two tests, that gap lay 0.3 and 0.4 eV above the measured edge of absorption.", "Coordinates of k are in the reciprocal axes of the conventional cell."], "caution": "The crystal's structure or ground state is in some doubt; see the notes after the results.", "values": {"refractive_index_at_long_wavelengths": 1.93, "electronic_permittivity": 3.74, "refractive_index_at_589_nm": 2.21, "refractive_index_at_589_nm_by_polarisation": {"at 42° from b": 1.63, "at 50° from b": 2.19, "at 30° from c": 2.69}, "birefringence_at_long_wavelengths": 0.57, "birefringence_at_589_nm": 1.062, "abbe_number": null, "onset_of_direct_absorption_at_1_per_μm_eV": 2.38, "onset_above_band_gap_eV": 0.17, "onset_of_direct_absorption_at_10_per_μm_eV": 2.38, "direct_absorption_at_589_nm_per_μm": 0, "efficiency_of_an_ideal_solar_cell_0.5_μm_thick_by_direct_absorption_percent": 13.6}, "structure": {"cell": {"a": 6.922, "b": 7.966, "c": 14.288, "alpha": 74.59, "beta": 80.69, "gamma": 88.94}, "sites": [["C", "2i", 0.0145, 0.1977, 0.3503], ["C", "2i", 0.0104, 0.7256, 0.4617], ["C", "2i", 0.0222, 0.6898, 0.369], ["C", "2i", 0.0253, 0.1578, 0.261], ["C", "2i", 0.1222, 0.849, 0.889], ["C", "2i", 0.1279, 0.8021, 0.7939], ["C", "2i", 0.1283, 0.2643, 0.6862], ["C", "2i", 0.15, 0.7173, 0.613], ["C", "2i", 0.1577, 0.1917, 0.5033], ["C", "2i", 0.166, 0.6787, 0.5186], ["C", "2i", 0.1742, 0.1467, 0.4082], ["C", "2i", 0.2894, 0.7181, 0.7584], ["C", "2i", 0.2926, 0.184, 0.6497], ["C", "2i", 0.301, 0.6721, 0.67], ["C", "2i", 0.3076, 0.1487, 0.5577], ["C", "2i", 0.4536, 0.6858, 0.138], ["H", "2i", -0.005, 0.062, 0.0994], ["H", "2i", 0.1162, 0.2917, 0.7572], ["H", "2i", 0.1529, 0.0919, 0.235], ["H", "2i", 0.261, 0.9102, 0.8908], ["H", "2i", 0.1013, 0.732, 0.9509], ["H", "2i", 0.2663, 0.5875, 0.3816], ["H", "2i", 0.4111, 0.6876, 0.7987], ["H", "2i", 0.4369, 0.0877, 0.53], ["H", "2i", 0.4597, 0.6485, 0.2161], ["H", "2i", 0.4428, 0.5692, 0.5771], ["H", "2i", 0.4666, 0.927, 0.324], ["O", "2i", 0.1757, 0.6099, 0.3325], ["O", "2i", 0.3157, 0.0656, 0.3806], ["O", "2i", 0.3163, 0.6038, 0.4868], ["O", "2i", 0.4341, 0.142, 0.705], ["O", "2i", 0.4574, 0.5851, 0.6424], ["Cl", "2i", 0.3198, 0.5232, 0.1103], ["Cl", "2i", 0.3016, 0.2939, 0.9264], ["Cl", "2i", 0.3359, 0.8874, 0.1097]], "relaxed_in": "r²SCAN+rVV10", "starting_structure": "a measured one from the Crystallography Open Database"}, "ground_state": {"method": "r²SCAN+rVV10", "program": "dft", "energy_above_hull_meV_per_atom": 233, "magnetic_order": "none"}, "notes_on_the_results": {"notes": ["Every transition is moved up by 0.63 eV, which makes the least direct gap 2.38 eV, as in HSE06. The band gap in HSE06 is 2.21 eV, and without phonons nothing is absorbed between the two.", "The transition across r²SCAN+rVV10's least direct gap, at the zone-boundary point k = (0, 0.5, 0.5), is weak: its Kane energy 2|p|²/m is 0.71 eV, as a mean over polarisations. That is summed over the 2 transitions within about 0.03 eV of the lowest. The first transition at that point whose mean Kane energy is 1 eV or more lies 1.98 eV higher. But absorption is strong just above that gap, so the transition across the least direct gap doesn't describe the edge.", "Some polarisation reaches 1 per μm at 2.38 eV, and at 2.67 eV all of them do, a spread of 0.29 eV. The first polarisation lies at 26° from c and the last at 50° from a, 87° apart.", "Up to 9 eV, the mean ε₂, smoothed by 0.1 eV, has 7 peaks, of which the lowest in energy and the most prominent are 3.1 at 2.5 eV, 2.0 at 3.7 eV, 2.9 at 4.8 eV and 1.7 at 7.1 eV.", "The mean index doesn't rise from 656 nm to 486, where it is 2.11 and 1.62, so it has no Abbe number.", "Sunlight (AM1.5G) offers 10.4 mA/cm² above the band gap of 2.21 eV, of which a film 500 nm thick on a mirror, with no reflection at its front, absorbs 7.8 by direct transitions. With only the radiative loss of a perfect absorber with that gap, a film's efficiency would be 13.6%.", "The remaining notes are on the crystal's structure and ground state.", "In our tests on crystals of molecules, so narrow a gap in r²SCAN+rVV10 was typically 25 to 40% narrower than HSE06's, which may itself be too narrow."]}, "run_times": {"this_property": ["HSE06 single point with band energies (70 atoms, 12 k-points, bands at 6 k-points): 59 s on 32 vCPUs (Intel Xeon).", "r²SCAN+rVV10 single point with independent-particle optics (70 atoms, 24 k-points, 302 bands, k·p interpolation between the k-points): 59 s on 16 vCPUs (Intel Xeon).", "r²SCAN+rVV10 single point with independent-particle optics (70 atoms, 24 k-points, 1 k-point for the optics, 92 empty bands): 68 s on 16 vCPUs (Intel Xeon).", "Together these used 65 vCPU-minutes."]}}